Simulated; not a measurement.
{"material": "amorphous SiO₂/largely crystalline HfO₂ with an oxide layer of 50% La and 50% Pr", "family": "dipole layers between amorphous silica and largely crystalline hafnia", "design": {"dopant": "Pr", "codopant": "La", "share": 50}, "added_cations_1e14_per_cm2": {"La": 3.63, "Pr": 3.63}, "method": "Learned potentials made this structure. NEP89 quenched the two films, and PET-MAD relaxed them, and then, with every mass set to 25 u, melted the middle of the stack at 5000 K, held it at 3200 K for 4.5 ps, cooled it to 1400 K in 9 ps and then to 100 K, and relaxed it. r²SCAN in our DFT code at 500 eV (PAW, Γ point, dipole correction) then relaxed it for up to 12 steps, towards 0.12 eV/Å. Atoms tagged 0 stayed where the potentials put them, and those tagged 2 moved as one body. The undoped stacks' and crystalline oxides' values were calculated beforehand in our DFT code, with the same PAW files. A threshold shift is the vacuum step of a blank, which is the same stack with a layer of HfO₂, less this stack's. The learned potential is poor for open 4f shells, so it melted La in place of Pr, and only the DFT relaxation tells the two apart. There Pr is trivalent, with its 4f electrons held in the core, so their levels are left out of the gap.", "check_against_measurements": "This method missed its check: for six elements, differences between mean shifts were 0.32 V off, where 0.25 was allowed and predicting no change gives 0.44. That supports a large change's direction, and not its size. The other quantities are unchecked. No measured shift was compared for Pr.", "limits": "There is no silicon channel, gate metal or fixed charge, and the layer was put at the interface by hand. The potentials have no explicit long-range electrostatics. PET-MAD's energies favour large dipoles more than r²SCAN's do, so it probably exaggerates differences between layers. The slab's free faces can set its gap. The melt's height is fixed by an assumed volume for each oxide, which the added thickness mostly repeats.", "note": "This is one small glass. Its step scatters from glass to glass by 0.6 to 1.2 V, depending on the layer, so only the mean of many is a prediction. A state's shares are as our DFT code divides it among the atoms, and another division would give other shares.", "caution": "Some of these results are doubtful; see the notes after them.", "zero_of_the_shifts": "The blank only adds HfO₂ to HfO₂, which should shift nothing, yet its vacuum step lies 0.26 ± 0.05 V from that of the stack with no layer, for an unknown cause. So the zero of these shifts is unsure by about that much, and those from the blank were mostly more negative than the measured ones.", "threshold_shift_of_all_cells_V": {"mean": -0.665, "standard_error": 0.074, "cells": 126, "mean_from_the_stack_with_no_layer": -0.4}, "r2SCAN": {"vacuum_step_hafnia_less_silica_eV": -0.163, "slab_gap_eV": 4.086, "highest_filled_state_shares": {"O": 0.95, "Si": 0.0, "Hf": 0.05, "La": 0.0, "Pr": 0.0}, "lowest_empty_state_shares": {"O": 0.61, "Si": 0.38, "Hf": 0.0, "La": 0.01, "Pr": 0.01}, "threshold_shift_V": -0.803, "largest_force_left_eV_per_angstrom": 0.089, "dopants": {"La": {"effective_coordination_number": 6.22, "oxygen_bond_angstrom": 2.474, "share_of_its_oxygens_on_Si": 0.46, "share_of_its_oxygens_on_Hf": 0.62}, "Pr": {"effective_coordination_number": 5.26, "oxygen_bond_angstrom": 2.392, "share_of_its_oxygens_on_Si": 0.71, "share_of_its_oxygens_on_Hf": 0.29}}, "Si_O_Si_bridges": 41, "oxygens_on_one_Si": 14, "O_O_bonds": 0}, "HSE06_on_that_structure": {"vacuum_step_hafnia_less_silica_eV": -0.229, "slab_gap_eV": 5.059}, "structure_from_the_learned_potentials": {"cell_angstrom": [10.5, 10.5, 29.0], "elements": "O Si Si Si O O O Si O O O O O O O Si O O Si Si O O Si O O Si O O Si O Si O Si O Si O O O Si O O O O O Si Si O O O Si O O O O Si O O Si O O O O O Si O Si O Si Si Si O O O O Hf O O O Hf Hf O Hf O Hf Hf O O Hf O O O O Hf O O O O Hf Hf O O O Hf O O Hf O O O O Hf O Hf Hf O O Hf Hf Hf O O O O O O O O O Hf O O Hf Hf Hf Hf O O O O Hf O O O O O O O La O O O O Pr O O La Pr O O La Pr Pr O La", "tags": "00010101100101010011101101110001011110000001000010010101011110101100010112121211111222221212111212222222112122211212121121221211112122121122211111111111111111111111", "positions_angstrom": [[7.743, 0.365, 5.378], [9.655, 6.299, 7.997], [7.18, 1.645, 6.253], [7.866, 6.704, 12.128], [1.966, 5.513, 5.58], [2.662, 3.864, 9.504], [10.245, 7.582, 7.212], [2.755, 9.45, 10.091], [1.893, 0.262, 10.631], [6.762, 8.245, 5.184], [7.498, 1.3, 7.831], [10.059, 9.713, 9.775], [8.402, 5.485, 7.346], [1.958, 7.317, 13.606], [0.429, 5.288, 7.918], [1.116, 7.184, 15.07], [3.124, 0.401, 6.604], [3.268, 7.054, 7.342], [2.838, 7.847, 12.377], [2.827, 4.342, 11.037], [8.945, 5.567, 12.072], [9.973, 4.476, 5.627], [4.987, 6.13, 11.044], [4.238, 7.066, 12.14], [5.882, 6.712, 7.171], [6.689, 6.54, 15.153], [8.523, 8.165, 11.597], [7.476, 9.664, 9.777], [1.796, 0.036, 7.474], [5.55, 1.588, 6.054], [4.544, 6.226, 7.929], [2.145, 8.215, 10.95], [3.195, 3.532, 8.021], [9.069, 7.183, 9.303], [9.63, 1.343, 12.611], [10.281, 8.035, 14.981], [7.163, 5.074, 15.536], [1.057, 1.199, 8.369], [6.973, 10.341, 8.38], [4.412, 6.795, 5.044], [4.245, 4.676, 7.547], [9.366, 8.758, 5.192], [4.045, 2.17, 8.13], [4.443, 4.623, 11.332], [7.913, 9.271, 5.773], [8.308, 4.665, 5.949], [7.144, 5.593, 5.145], [2.264, 9.379, 8.52], [2.266, 3.231, 12.069], [2.872, 6.86, 5.765], [5.365, 10.351, 8.022], [4.645, 6.518, 9.511], [7.734, 9.245, 7.421], [4.306, 9.645, 10.615], [6.051, 6.814, 5.559], [10.225, 1.528, 11.018], [7.751, 3.126, 5.923], [8.8, 8.658, 10.03], [7.058, 7.816, 16.138], [1.966, 5.628, 11.438], [7.417, 7.028, 13.689], [1.903, 3.441, 7.009], [8.642, 6.146, 18.089], [0.908, 4.65, 6.486], [9.963, 2.686, 13.45], [4.755, 9.978, 12.22], [0.64, 10.018, 6.503], [0.274, 8.526, 6.012], [4.538, 0.976, 7.172], [0.454, 0.601, 9.877], [1.712, 7.989, 5.374], [1.007, 5.556, 15.032], [8.676, 7.64, 20.087], [2.178, 5.831, 22.134], [9.991, 2.388, 19.713], [10.151, 2.336, 21.928], [8.603, 9.256, 18.106], [2.179, 9.331, 22.137], [4.944, 2.239, 19.77], [4.912, 5.666, 19.835], [2.025, 0.557, 16.603], [9.838, 5.86, 19.764], [3.672, 3.923, 19.829], [3.645, 9.33, 23.535], [6.309, 0.587, 22.433], [7.424, 2.338, 22.136], [4.896, 5.836, 21.951], [6.309, 7.585, 22.433], [0.008, 0.212, 13.446], [4.94, 0.584, 23.908], [4.657, 0.47, 15.495], [7.755, 4.087, 23.952], [9.83, 9.378, 19.801], [6.109, 4.034, 20.244], [0.833, 4.14, 20.296], [7.422, 9.337, 22.138], [3.078, 4.065, 16.87], [3.644, 2.33, 23.535], [8.901, 2.335, 23.516], [10.194, 7.586, 23.882], [7.753, 0.588, 23.95], [10.15, 5.834, 21.928], [3.644, 5.83, 23.533], [4.896, 9.336, 21.952], [0.796, 7.589, 20.21], [2.152, 0.482, 18.716], [2.496, 7.58, 23.951], [0.761, 9.4, 18.345], [2.497, 4.08, 23.951], [4.94, 7.582, 23.908], [1.065, 0.58, 22.416], [7.932, 0.493, 15.863], [1.799, 7.608, 18.372], [1.065, 4.08, 22.413], [6.127, 0.55, 20.305], [2.496, 0.58, 23.956], [3.501, 2.019, 16.198], [8.901, 5.834, 23.515], [2.123, 4.292, 18.639], [3.574, 0.54, 20.202], [10.195, 4.082, 23.884], [5.96, 6.047, 18.185], [10.192, 0.585, 23.883], [4.94, 4.084, 23.909], [5.852, 7.633, 20.212], [4.897, 2.337, 21.952], [8.792, 0.685, 19.737], [3.186, 6.272, 18.983], [4.888, 9.51, 19.86], [6.287, 2.107, 18.175], [2.179, 2.329, 22.137], [7.365, 7.638, 18.429], [1.064, 7.581, 22.413], [8.9, 9.335, 23.516], [7.637, 0.59, 17.945], [7.424, 5.836, 22.136], [0.761, 5.809, 18.234], [8.875, 4.06, 19.697], [7.755, 7.585, 23.95], [6.309, 4.086, 22.434], [10.15, 9.335, 21.928], [1.082, 2.415, 18.349], [0.79, 0.6, 20.278], [3.384, 9.317, 12.977], [1.968, 2.532, 14.91], [6.055, 9.582, 13.053], [2.19, 7.579, 16.267], [8.476, 9.249, 14.235], [6.015, 9.46, 18.111], [8.113, 0.878, 12.727], [3.714, 1.792, 18.162], [4.549, 1.077, 12.431], [2.268, 1.208, 13.014], [4.727, 3.085, 14.898], [6.559, 6.315, 11.263], [7.433, 4.18, 17.718], [6.251, 1.545, 14.098], [9.04, 2.171, 17.691], [3.36, 9.059, 18.487], [4.582, 8.832, 16.234], [0.329, 4.779, 12.9], [3.48, 4.991, 14.854], [5.055, 6.707, 15.034], [0.055, 1.621, 15.948]]}, "structure_after_r2SCAN": {"cell_angstrom": [10.5, 10.5, 29.0], "elements": "O Si Si Si O O O Si O O O O O O O Si O O Si Si O O Si O O Si O O Si O Si O Si O Si O O O Si O O O O O Si Si O O O Si O O O O Si O O Si O O O O O Si O Si O Si Si Si O O O O Hf O O O Hf Hf O Hf O Hf Hf O O Hf O O O O Hf O O O O Hf Hf O O O Hf O O Hf O O O O Hf O Hf Hf O O Hf Hf Hf O O O O O O O O O Hf O O Hf Hf Hf Hf O O O O Hf O O O O O O O La O O O O Pr O O La Pr O O La Pr Pr O La", "tags": "00010101100101010011101101110001011110000001000010010101011110101100010112121211111222221212111212222222112122211212121121221211112122121122211111111111111111111111", "positions_angstrom": [[7.743, 0.365, 5.378], [9.655, 6.299, 7.997], [7.18, 1.645, 6.253], [7.986, 6.606, 11.946], [1.966, 5.513, 5.58], [2.642, 3.97, 9.46], [10.245, 7.582, 7.212], [2.781, 9.362, 10.046], [1.884, 0.133, 10.654], [6.762, 8.245, 5.184], [7.498, 1.3, 7.831], [10.073, 9.698, 9.718], [8.402, 5.485, 7.346], [1.917, 7.377, 13.372], [0.429, 5.288, 7.918], [1.043, 7.2, 14.768], [3.124, 0.401, 6.604], [3.268, 7.054, 7.342], [2.906, 7.683, 12.182], [2.946, 4.166, 11.036], [9.14, 5.548, 11.873], [9.973, 4.476, 5.627], [5.103, 5.992, 10.964], [4.348, 6.929, 12.06], [5.882, 6.712, 7.171], [6.635, 6.514, 14.851], [8.55, 8.131, 11.515], [7.478, 9.667, 9.764], [1.796, 0.036, 7.474], [5.55, 1.588, 6.054], [4.544, 6.226, 7.929], [2.227, 8.017, 10.75], [3.195, 3.532, 8.021], [9.052, 7.185, 9.264], [9.535, 1.284, 12.44], [10.226, 8.066, 14.76], [7.057, 5.023, 15.182], [1.057, 1.199, 8.369], [6.973, 10.341, 8.38], [4.412, 6.795, 5.044], [4.245, 4.676, 7.547], [9.366, 8.758, 5.192], [4.045, 2.17, 8.13], [4.581, 4.461, 11.212], [7.913, 9.271, 5.773], [8.308, 4.665, 5.949], [7.144, 5.593, 5.145], [2.264, 9.379, 8.52], [2.288, 2.941, 11.819], [2.872, 6.86, 5.765], [5.365, 10.351, 8.022], [4.657, 6.487, 9.496], [7.734, 9.245, 7.421], [4.362, 9.488, 10.452], [6.051, 6.814, 5.559], [10.208, 1.554, 10.903], [7.751, 3.126, 5.923], [8.811, 8.668, 9.984], [7.048, 7.821, 15.774], [2.243, 5.44, 11.741], [7.434, 6.944, 13.442], [1.903, 3.441, 7.009], [8.603, 6.231, 17.631], [0.908, 4.65, 6.486], [9.503, 2.638, 13.334], [4.827, 9.868, 12.034], [0.64, 10.018, 6.503], [0.274, 8.526, 6.012], [4.538, 0.976, 7.172], [0.481, 0.573, 9.861], [1.712, 7.989, 5.374], [0.927, 5.578, 14.715], [8.66, 7.738, 19.615], [2.166, 5.941, 21.621], [9.951, 2.486, 19.233], [10.14, 2.446, 21.414], [8.515, 9.38, 17.659], [2.167, 9.442, 21.624], [4.848, 2.366, 19.27], [4.867, 5.782, 19.347], [1.98, 0.665, 16.104], [9.818, 5.968, 19.273], [3.63, 4.059, 19.358], [3.633, 9.44, 23.021], [6.297, 0.697, 21.919], [7.413, 2.449, 21.622], [4.885, 5.947, 21.437], [6.297, 7.695, 21.92], [0.05, 0.308, 13.29], [4.928, 0.694, 23.394], [4.363, 0.612, 14.917], [7.743, 4.197, 23.438], [9.791, 9.476, 19.31], [6.074, 4.133, 19.719], [0.819, 4.234, 19.796], [7.41, 9.447, 21.624], [3.059, 4.259, 16.393], [3.633, 2.44, 23.021], [8.89, 2.446, 23.002], [10.182, 7.696, 23.369], [7.742, 0.698, 23.437], [10.138, 5.945, 21.414], [3.632, 5.941, 23.019], [4.885, 9.446, 21.438], [0.767, 7.713, 19.731], [2.114, 0.567, 18.219], [2.485, 7.69, 23.438], [0.696, 9.509, 17.834], [2.485, 4.191, 23.437], [4.928, 7.692, 23.395], [1.053, 0.691, 21.902], [7.661, 0.564, 15.5], [1.775, 7.721, 17.922], [1.053, 4.19, 21.9], [6.126, 0.646, 19.729], [2.484, 0.69, 23.442], [3.347, 2.262, 15.76], [8.89, 5.944, 23.002], [2.083, 4.408, 18.152], [3.562, 0.65, 19.692], [10.183, 4.192, 23.37], [5.914, 6.149, 17.713], [10.18, 0.695, 23.37], [4.928, 4.194, 23.396], [5.839, 7.748, 19.717], [4.886, 2.447, 21.438], [8.76, 0.773, 19.337], [3.142, 6.396, 18.55], [4.847, 9.604, 19.351], [6.105, 2.212, 17.637], [2.168, 2.439, 21.624], [7.33, 7.714, 17.97], [1.052, 7.692, 21.9], [8.889, 9.445, 23.002], [7.472, 0.68, 17.634], [7.412, 5.946, 21.623], [0.73, 5.928, 17.752], [8.86, 4.168, 19.27], [7.743, 7.695, 23.436], [6.297, 4.196, 21.92], [10.138, 9.445, 21.414], [0.971, 2.546, 17.805], [0.781, 0.722, 19.766], [3.45, 9.192, 12.766], [1.743, 2.733, 14.518], [6.031, 9.471, 13.002], [2.189, 7.625, 15.88], [8.369, 9.21, 14.044], [5.923, 9.554, 17.596], [8.077, 0.655, 12.425], [3.531, 2.022, 17.722], [4.641, 0.967, 12.101], [2.407, 1.004, 12.989], [4.573, 3.174, 14.369], [6.687, 6.146, 11.079], [7.366, 4.238, 17.371], [6.224, 1.602, 13.789], [8.886, 2.236, 17.307], [3.299, 9.186, 18.014], [4.525, 8.958, 15.699], [0.332, 4.448, 12.816], [3.434, 5.15, 14.332], [5.02, 6.756, 14.727], [-0.095, 1.641, 15.604]]}, "notes_on_the_results": {"known_limit": "Where our DFT code holds a lanthanide's 4f shell in the core, it uses pslibrary's PAW files with an added f projector. That projector was set by agreement with VASP, so a repeat in VASP isn't wholly independent. "}, "run_times": ["melt and quench of 2 cells with the learned potential PET-MAD, 64 runs (164 atoms): 2,612 to 6,873 s each on 4 vCPUs (AMD EPYC, Intel Xeon).", "r²SCAN relaxation in our DFT code, 126 runs (164 atoms): 172 to 1,145 s each on 16 vCPUs (AMD EPYC, Intel Xeon).", "HSE06 single point in our DFT code, 4 runs (164 atoms): 485 to 807 s each on 16 vCPUs (AMD EPYC, Intel Xeon)."]}